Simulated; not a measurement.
{"formula": "NbAs2", "space_group": "C2/m", "property": "surface energy and work function", "of": {"face": "(1 0 -1)", "termination": "As, with As at 0.64 Å and Nb at 1.17 Å beneath it as cut"}, "method": {"name": "r²SCAN on a slab", "program": "dft", "known_error": "In our r²SCAN tests, work functions were 0.2 eV too low on average and up to 0.7 (37 faces of 16 crystals), and five elements' mean surface energies within 21% of measurement; compounds' are untested."}, "notes": ["The surface stress is rough: in our test on one face of a metal, it went from 0.8 to 1.9 N/m with the mesh and the thickness.", "The cut breaks 13.3 Nb–As (2.68 to 2.75 Å) and 6.7 As–As (2.87 Å) bonds per nm², besides 6.7 As–As (3.06 Å) contacts, for the two new faces together.", "The slab is bare and stoichiometric. A learned potential (PET-OMat) chose its cut and starting positions, from which r²SCAN relaxed it. A reconstruction may have been missed, and no other thickness was tried."], "structure": {"cell": {"a": 9.375, "b": 3.416, "c": 7.841, "beta": 119.47}, "sites": [["Nb", "4i", 0.1573, 0, 0.1966], ["As", "4i", 0.1406, 0, 0.5286], ["As", "4i", 0.4052, 0, 0.1051]], "relaxed_in": "r²SCAN", "starting_structure": "a measured one from the Crystallography Open Database", "slab": {"atoms": 24, "thickness_A": 14.6, "surface_cell": {"a": 3.42, "b": 8.78, "gamma": 90.0}}}, "values": {"surface_energy_J_per_m2": 1.06, "work_function_eV": 5.09, "tensile_surface_stress_averaged_over_directions_N_per_m": 1.7, "outer_atoms_move_out_from_slab_middle_A": {"As": -0.09}}, "ground_state": {"method": "r²SCAN", "program": "dft", "energy_above_hull_meV_per_atom": 0, "magnetic_order": "none"}, "run_times": {"this_property": ["The learned potential PET-OMat, first guess at the structure, which DFT may not use (6 atoms): 7 s on 4 vCPUs (Intel Xeon).", "The learned potential PET-OMat, screening and relaxations of candidate slabs, 3 runs (at most 112 atoms): from 24 s (1 face) to 2.2 min (13 faces) on 16 vCPUs, summing to 3.0 min.", "r²SCAN relaxation in a fixed cell, 3 runs (cell with vacuum): from 10 s (12 atoms, 121 k-points, 6 steps) to 37 s (24 atoms, 55 k-points, 5 steps) on 16 vCPUs (AMD EPYC), summing to 75 s.", "r²SCAN single point (18 atoms, 128 k-points, cell with vacuum): 3 s on one H100 GPU.", "r²SCAN single point, 5 runs: from 15 s (6 atoms, 2,016 k-points) to 38 s (24 atoms, 112 k-points, cell with vacuum) on 16 vCPUs (AMD EPYC), summing to 2.0 min.", "Together these used 1.7 vCPU-hours and 3 s of an H100.", "These runs were for 3 cuts of its faces together."]}}